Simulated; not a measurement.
{"formula": "Tl2HfI4Cl2", "space_group": "C2/m", "property": "Bader charges", "method": {"name": "r²SCAN+rVV10, with Bader's analysis of the density", "program": "our DFT code", "known_error": "In our tests on over 100 crystals, our DFT code's and VASP's mean charges of an element differed by 0.01 e in the median, and by about 0.3 e at most, in perchlorates, where our DFT code's match a calculation with all the electrons."}, "notes": ["A Bader charge is not an oxidation state: in a salt it's usually smaller, and in an alloy it also counts how the atoms share the space.", "Our own script averages the atoms' charges, and gives any maximum of the density on a bond between two like atoms of a non-metal or metalloid to those atoms.", "The values leave out spin–orbit coupling.", "The remaining notes are on the crystal's structure and ground state.", "The gap of a halide in r²SCAN+rVV10 is typically 25 to 35% too narrow, by our tests."], "caution": "The crystal's structure or ground state is in some doubt; see the notes after the results.", "structure": {"cell": {"a": 12.557, "b": 8.083, "c": 8.082, "beta": 130.5}, "sites": [["Tl", "4i", 0.2513, 0, 0.7943], ["Hf", "2a", 0, 0, 0], ["I", "8j", 0.0293, 0.249, 0.2774], ["Cl", "4i", 0.249, 0, 0.2056]], "relaxed_in": "r²SCAN+rVV10", "starting_structure": "a calculated one from the Alexandria database"}, "values": {"mean_charges_e": {"Tl": 0.7, "Hf": 2.23, "I": -0.56, "Cl": -0.69}, "mean_basin_volumes_Å3": {"Tl": 32.8, "Hf": 12.9, "I": 43.4, "Cl": 29.8}}, "ground_state": {"method": "r²SCAN+rVV10", "program": "our DFT code", "energy_above_hull_meV_per_atom": 7, "magnetic_order": "none"}, "notes_on_the_results": {"notes": ["The remaining notes are on the crystal's structure and ground state.", "The crystal's relaxation moved far from the starting structure."]}, "run_times": {"this_property": ["Our DFT code, r²SCAN+rVV10 single point with Bader charges (9 atoms, 5×5×5 k-mesh): 35 s on 4 vCPUs (Intel Xeon)."]}}